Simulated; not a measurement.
{"material": "amorphous SiO₂/largely crystalline HfO₂ with an oxide layer of 75% Mg and 25% Ta", "family": "dipole layers between amorphous silica and largely crystalline hafnia", "design": {"dopant": "Mg", "codopant": "Ta", "share": 25}, "added_cations_1e14_per_cm2": {"Mg": 5.44, "Ta": 1.81}, "method": "Learned potentials made this structure. NEP89 quenched the two films, and PET-MAD relaxed them, and then, with every mass set to 25 u, melted the middle of the stack at 5000 K, held it at 3200 K for 4.5 ps, cooled it to 1400 K in 9 ps and then to 100 K, and relaxed it. r²SCAN at 500 eV (PAW, Γ point, dipole correction) then relaxed it for up to 12 steps, towards 0.12 eV/Å. Atoms tagged 0 stayed where the potentials put them, and those tagged 2 moved as one body. The undoped stacks' and crystalline oxides' values were calculated beforehand in the DFT code, with the same PAW files. A threshold shift is the vacuum step of a blank, which is the same stack with a layer of HfO₂, less this stack's.", "check_against_measurements": "This method missed its check: for six elements, differences between mean shifts were 0.32 V off, where 0.25 was allowed and predicting no change gives 0.44. That supports a large change's direction, and not its size. The other quantities are unchecked.", "limits": "There is no silicon channel, gate metal or fixed charge, and the layer was put at the interface by hand. The potentials have no explicit long-range electrostatics. PET-MAD's energies favour large dipoles more than r²SCAN's do, so it probably exaggerates differences between layers. The slab's free faces can set its gap. The melt's height is fixed by an assumed volume for each oxide, which the added thickness mostly repeats.", "note": "This is one small glass. Its step scatters from glass to glass by 0.6 to 1.2 V, depending on the layer, so only the mean of many is a prediction. A state's shares are as the DFT code divides it among the atoms, and another division would give other shares.", "zero_of_the_shifts": "The blank only adds HfO₂ to HfO₂, which should shift nothing, yet its vacuum step lies 0.26 ± 0.05 V from that of the stack with no layer, for an unknown cause. So the zero of these shifts is unsure by about that much, and those from the blank were mostly more negative than the measured ones.", "threshold_shift_of_all_cells_V": {"mean": -0.267, "standard_error": 0.081, "cells": 128, "mean_from_the_stack_with_no_layer": -0.003}, "r2SCAN": {"vacuum_step_hafnia_less_silica_eV": -1.304, "slab_gap_eV": 4.08, "highest_filled_state_shares": {"O": 0.96, "Si": 0.0, "Hf": 0.03, "Ta": 0.0, "Mg": 0.0}, "lowest_empty_state_shares": {"O": 0.39, "Si": 0.01, "Hf": 0.12, "Ta": 0.43, "Mg": 0.05}, "threshold_shift_V": -0.216, "largest_force_left_eV_per_angstrom": 0.214, "dopants": {"Mg": {"effective_coordination_number": 3.97, "oxygen_bond_angstrom": 2.002, "share_of_its_oxygens_on_Si": 0.55, "share_of_its_oxygens_on_Hf": 0.45}, "Ta": {"effective_coordination_number": 4.76, "oxygen_bond_angstrom": 1.95, "share_of_its_oxygens_on_Si": 0.08, "share_of_its_oxygens_on_Hf": 0.67}}, "Si_O_Si_bridges": 42, "oxygens_on_one_Si": 12, "O_O_bonds": 0}, "structure_from_the_learned_potentials": {"cell_angstrom": [10.5, 10.5, 29.0], "elements": "O Si O Si O O O Si O O Si Si O O Si Si O Si O Si O O O O O O Si O O Si Si O Si O O O O O O O O O Si O Si Si Si Si O O O O O O O O Si Si O O O O Si Si O O Si O O O O Si O O Hf O Hf O O O O O O O Hf Hf O Hf O O O O O O O O O O O Hf O Hf O O O Hf Hf O Hf O Hf O O O O Hf O O O O O Hf Hf Hf O Hf O Hf O O O O O Hf Hf O Hf Hf Hf O Hf O Hf O Ta Ta O O Mg O Mg O Mg O O O O O Mg Mg O O Mg", "tags": "1001101011100111000101100011100111001000000110010111100010001011001111101211211111111112221221112222222121112221222121212221111122212112222111221111111111111111111", "positions_angstrom": [[6.035, 1.724, 12.859], [8.084, 5.656, 6.828], [2.458, 1.23, 8.024], [9.629, 0.971, 16.516], [4.011, 5.78, 10.058], [4.621, 7.228, 5.733], [2.644, 3.347, 10.013], [8.967, 0.831, 7.412], [3.942, 7.408, 12.382], [5.675, 8.208, 10.62], [3.56, 4.404, 10.825], [7.81, 8.662, 7.03], [7.625, 8.585, 8.663], [8.3, 6.966, 10.706], [2.56, 6.632, 12.27], [6.62, 9.207, 9.788], [8.011, 5.58, 8.456], [2.859, 3.557, 5.995], [8.404, 7.239, 6.501], [8.041, 7.02, 12.32], [5.014, 1.647, 7.471], [1.476, 1.946, 13.613], [8.971, 0.759, 12.762], [6.356, 9.006, 6.398], [0.539, 3.223, 8.193], [4.599, 8.04, 8.196], [6.112, 2.685, 11.558], [9.321, 4.573, 10.474], [8.759, 5.659, 12.852], [5.016, 5.669, 6.147], [3.93, 6.607, 8.623], [7.5, 10.026, 10.883], [1.228, 7.401, 9.467], [2.749, 4.996, 12.152], [9.648, 1.973, 6.464], [4.716, 5.544, 7.725], [1.155, 1.103, 10.416], [10.43, 6.488, 9.18], [6.643, 5.344, 6.063], [5.637, 10.237, 8.986], [2.336, 6.854, 8.38], [2.965, 3.714, 7.607], [6.07, 1.26, 8.618], [7.482, 3.492, 11.945], [5.42, 8.029, 12.231], [10.417, 3.417, 6.674], [4.815, 8.59, 6.667], [1.46, 6.044, 15.105], [9.85, 0.458, 8.707], [10.079, 9.721, 11.12], [8.571, 8.477, 12.811], [9.548, 2.046, 17.783], [1.661, 7.142, 11.035], [3.967, 4.629, 5.4], [7.546, 1.38, 7.971], [0.984, 8.976, 9.272], [8.716, 9.881, 11.959], [3.644, 0.997, 6.882], [3.87, 9.921, 6.452], [9.304, 4.615, 6.443], [4.792, 3.668, 11.614], [1.226, 3.705, 5.692], [9.003, 5.942, 9.668], [8.893, 4.281, 11.99], [8.76, 9.914, 6.625], [3.258, 1.998, 5.636], [0.344, 10.362, 9.825], [5.577, 9.325, 13.098], [6.082, 2.12, 10.025], [10.077, 3.38, 12.642], [1.977, 6.906, 13.774], [2.073, 2.758, 8.559], [6.717, 7.505, 17.947], [3.172, 9.037, 21.778], [8.301, 3.661, 18.336], [8.333, 7.654, 19.936], [1.42, 7.922, 22.064], [9.624, 4.966, 17.613], [8.376, 5.072, 19.799], [3.153, 8.089, 18.242], [5.038, 5.017, 15.032], [3.888, 1.846, 14.892], [4.91, 2.373, 19.987], [1.299, 7.688, 19.848], [3.049, 1.315, 19.426], [3.168, 6.336, 19.393], [8.383, 0.756, 15.601], [10.17, 0.009, 23.166], [8.419, 4.107, 23.592], [4.918, 4.106, 23.6], [4.801, 7.951, 16.13], [8.422, 1.301, 23.541], [1.422, 9.361, 23.59], [5.059, 7.683, 19.89], [7.356, 6.503, 15.55], [4.943, 5.053, 19.905], [10.169, 9.037, 21.777], [8.419, 9.359, 23.592], [4.92, 6.55, 23.543], [3.171, 5.257, 23.168], [10.167, 1.26, 21.582], [3.172, 0.006, 23.169], [1.417, 6.551, 23.535], [8.433, 2.396, 19.967], [1.416, 1.302, 23.539], [10.218, 1.074, 19.506], [10.266, 6.128, 19.349], [1.538, 5.234, 19.26], [6.67, 0.007, 23.169], [3.172, 3.787, 21.778], [8.418, 2.671, 22.066], [4.64, 10.474, 19.194], [6.666, 3.788, 21.779], [3.172, 1.26, 21.586], [4.92, 9.358, 23.596], [0.241, 3.426, 14.585], [6.665, 6.511, 21.587], [4.151, 5.581, 17.641], [6.668, 9.038, 21.776], [3.387, 2.51, 17.899], [10.17, 6.509, 21.582], [8.419, 7.922, 22.066], [6.668, 5.256, 23.17], [1.291, 8.754, 17.908], [2.231, 9.958, 16.396], [8.376, 8.858, 18.32], [6.646, 4.912, 17.721], [5.059, 8.772, 18.131], [1.423, 4.109, 23.592], [3.171, 6.51, 21.585], [4.923, 1.301, 23.545], [2.939, 10.019, 13.92], [8.421, 6.548, 23.536], [4.906, 3.721, 18.354], [6.666, 6.208, 19.563], [10.171, 3.785, 21.777], [4.92, 7.92, 22.067], [1.422, 2.671, 22.065], [10.171, 5.257, 23.165], [8.516, 10.364, 19.657], [6.589, 0.978, 19.422], [8.851, 3.409, 15.104], [4.919, 2.67, 22.069], [6.668, 1.262, 21.585], [5.701, 6.209, 16.245], [2.309, 0.862, 15.02], [6.478, 6.865, 12.664], [10.048, 7.646, 17.953], [4.769, 0.427, 13.535], [9.973, 10.102, 17.406], [7.879, 1.804, 14.047], [2.102, 4.508, 15.059], [3.05, 8.394, 15.194], [0.508, 1.585, 15.799], [1.724, 7.186, 16.205], [10.462, 5.52, 14.866], [1.31, 2.33, 19.971], [1.455, 10.44, 19.104], [0.281, 1.543, 12.073], [3.778, 3.797, 14.311], [6.576, 2.436, 18.05], [6.725, 10.033, 17.927], [8.821, 5.356, 15.796]]}, "structure_after_r2SCAN": {"cell_angstrom": [10.5, 10.5, 29.0], "elements": "O Si O Si O O O Si O O Si Si O O Si Si O Si O Si O O O O O O Si O O Si Si O Si O O O O O O O O O Si O Si Si Si Si O O O O O O O O Si Si O O O O Si Si O O Si O O O O Si O O Hf O Hf O O O O O O O Hf Hf O Hf O O O O O O O O O O O Hf O Hf O O O Hf Hf O Hf O Hf O O O O Hf O O O O O Hf Hf Hf O Hf O Hf O O O O O Hf Hf O Hf Hf Hf O Hf O Hf O Ta Ta O O Mg O Mg O Mg O O O O O Mg Mg O O Mg", "tags": "1001101011100111000101100011100111001000000110010111100010001011001111101211211111111112221221112222222121112221222121212221111122212112222111221111111111111111111", "positions_angstrom": [[5.769, 1.621, 12.765], [8.084, 5.656, 6.828], [2.458, 1.23, 8.024], [9.038, 0.596, 16.222], [3.968, 5.777, 10.054], [4.621, 7.228, 5.733], [2.614, 3.298, 10.017], [8.967, 0.831, 7.412], [3.767, 7.345, 12.468], [5.522, 8.218, 10.604], [3.525, 4.395, 10.791], [7.81, 8.662, 7.03], [7.625, 8.585, 8.663], [8.228, 6.946, 10.69], [2.417, 6.542, 12.245], [6.561, 9.165, 9.791], [8.011, 5.58, 8.456], [2.859, 3.557, 5.995], [8.404, 7.239, 6.501], [7.876, 6.976, 12.282], [5.014, 1.647, 7.471], [1.398, 2.105, 13.873], [8.986, 0.647, 12.728], [6.356, 9.006, 6.398], [0.539, 3.223, 8.193], [4.599, 8.04, 8.196], [5.989, 2.62, 11.524], [9.248, 4.561, 10.49], [8.449, 5.544, 12.812], [5.016, 5.669, 6.147], [3.93, 6.607, 8.623], [7.403, 9.948, 10.94], [1.219, 7.407, 9.441], [2.636, 4.908, 12.104], [9.648, 1.973, 6.464], [4.716, 5.544, 7.725], [1.074, 0.965, 10.588], [10.43, 6.488, 9.18], [6.643, 5.344, 6.063], [5.637, 10.237, 8.986], [2.336, 6.854, 8.38], [2.965, 3.714, 7.607], [6.07, 1.26, 8.618], [7.449, 3.253, 11.935], [5.218, 8.047, 12.221], [10.417, 3.417, 6.674], [4.815, 8.59, 6.667], [0.888, 5.986, 14.924], [9.85, 0.458, 8.707], [9.937, 9.494, 11.023], [8.487, 8.381, 12.842], [8.815, 1.662, 17.475], [1.618, 7.11, 10.989], [3.967, 4.629, 5.4], [7.546, 1.38, 7.971], [0.984, 8.976, 9.272], [8.667, 9.765, 11.952], [3.644, 0.997, 6.882], [3.87, 9.921, 6.452], [9.304, 4.615, 6.443], [4.781, 3.708, 11.527], [1.226, 3.705, 5.692], [8.996, 5.942, 9.675], [8.772, 4.186, 11.974], [8.76, 9.914, 6.625], [3.258, 1.998, 5.636], [0.263, 10.297, 9.87], [5.275, 9.354, 13.076], [6.025, 2.123, 9.985], [9.994, 3.358, 12.662], [1.565, 6.774, 13.622], [2.073, 2.758, 8.559], [5.798, 7.04, 17.68], [2.248, 8.499, 21.409], [7.446, 3.182, 17.956], [7.455, 7.134, 19.56], [0.495, 7.385, 21.694], [8.76, 4.537, 17.293], [7.474, 4.541, 19.45], [2.282, 7.511, 18.037], [4.406, 4.776, 14.589], [3.684, 1.836, 15.021], [3.929, 1.898, 19.54], [0.336, 7.182, 19.529], [2.152, 0.708, 19.045], [2.324, 5.744, 19.043], [7.809, 0.433, 15.281], [9.246, -0.528, 22.797], [7.495, 3.57, 23.223], [3.994, 3.569, 23.231], [3.995, 7.548, 15.884], [7.497, 0.764, 23.172], [0.498, 8.824, 23.221], [4.167, 7.122, 19.574], [6.651, 6.22, 15.377], [4.058, 4.478, 19.49], [9.245, 8.5, 21.408], [7.494, 8.822, 23.223], [3.995, 6.012, 23.174], [2.247, 4.719, 22.799], [9.243, 0.722, 21.213], [2.248, -0.531, 22.8], [0.492, 6.013, 23.166], [7.506, 1.869, 19.583], [0.492, 0.765, 23.17], [9.343, 0.568, 19.165], [9.351, 5.66, 18.995], [0.637, 4.76, 18.844], [5.746, -0.53, 22.8], [2.248, 3.25, 21.408], [7.494, 2.134, 21.697], [3.812, 9.947, 19.036], [5.742, 3.25, 21.41], [2.247, 0.723, 21.217], [3.996, 8.82, 23.227], [-0.169, 3.296, 14.678], [5.74, 5.973, 21.218], [3.31, 5.059, 17.242], [5.743, 8.501, 21.407], [2.479, 1.86, 17.327], [9.245, 5.972, 21.213], [7.494, 7.385, 21.697], [5.744, 4.718, 22.801], [0.452, 8.289, 17.738], [1.941, 9.808, 16.669], [7.483, 8.359, 17.957], [5.778, 4.424, 17.347], [4.135, 8.313, 17.871], [0.498, 3.571, 23.223], [2.247, 5.973, 21.216], [3.999, 0.763, 23.176], [2.61, 10.113, 14.195], [7.497, 6.011, 23.167], [4.038, 3.193, 17.882], [5.764, 5.676, 19.216], [9.247, 3.248, 21.408], [3.996, 7.382, 21.698], [0.497, 2.134, 21.696], [9.246, 4.719, 22.796], [7.629, 9.848, 19.281], [5.73, 0.491, 19.059], [8.37, 3.17, 14.846], [3.995, 2.132, 21.7], [5.744, 0.724, 21.216], [4.959, 5.838, 15.933], [2.078, 0.906, 15.456], [6.314, 6.908, 12.612], [9.175, 7.21, 17.596], [4.479, 0.428, 13.681], [9.291, 9.737, 17.154], [7.574, 1.628, 13.777], [1.594, 4.51, 15.033], [2.413, 8.359, 15.044], [-0.025, 1.222, 15.631], [0.941, 7.258, 15.902], [9.911, 5.382, 14.819], [0.462, 1.822, 19.577], [0.556, 9.873, 19.044], [0.283, 1.523, 12.23], [3.037, 3.566, 14.035], [5.71, 1.952, 17.673], [5.819, 9.562, 17.577], [8.145, 5.091, 15.447]]}, "run_times": ["melt and quench of 2 cells with the learned potential PET-MAD, 64 runs (163 atoms): 2,509 to 5,820 s each on 4 vCPUs (AMD EPYC, Intel Xeon).", "r²SCAN relaxation, 128 runs (163 atoms): 96 to 949 s each on 16 vCPUs (AMD EPYC, Intel Xeon).", "HSE06 single point, 4 runs (163 atoms): 372 to 1,101 s each on 16 vCPUs (AMD EPYC, Intel Xeon)."]}